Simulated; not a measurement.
{"formula": "Rb4NiF6", "space_group": "R-3c", "property": "magnetic ground state among collinear orders", "method": {"name": "r²SCAN+U (U = 2.4 eV on Ni)", "program": "dft", "known_error": "On oxides and halides with a U in our tests, it told rightly whether a magnet has a net moment or is an antiferromagnet in 158 of 184, missed measured ordered moments by 0.3 μB on average, and gave an order to 10 of 11 that really have none. Its competing phases and elements may have used any of our builds. Put on one zero, their energies agreed within 0.13 meV per atom in nine of ten, but about one magnetic run in fifty ended in another state."}, "notes": ["The moments are spins alone, and a site's is that within a sphere whose radius is about 0.4 of its atom's shortest bond.", "In our tests on five chlorides and bromides, the gap in r²SCAN with a U was up to 1.5 eV too narrow. We have tested no fluoride, whose gap may be several eV too narrow."], "caution": "Some of these results are doubtful; see the notes after them.", "values": {"magnetic_order": "ferromagnetic", "kind_of_order_is_decided_in_this_method": false, "net_moment_μB_per_formula_unit": 2.0, "magnetisation_T": 0.11, "site_moments_μB": {"Ni": 1.75, "F": 0.03}}, "structure": {"cell": {"a": 10.398, "c": 13.215}, "sites": [["Rb", "6a", 0, 0, 0.25], ["Rb", "18e", 0.3649, 0, 0.25], ["Ni", "6b", 0, 0, 0], ["F", "36f", 0.0195, 0.1696, 0.4106]], "relaxed_in": "r²SCAN+U (U = 2.4 eV on Ni)", "starting_structure": "a calculated one from the Alexandria database"}, "ground_state": {"method": "r²SCAN+U", "program": "dft", "energy_above_hull_meV_per_atom": 16}, "notes_on_the_results": {"notes": ["The lowest orders that were compared lie within 1 meV per magnetic atom of each other, so in this method the crystal would order only below about 10 K, if at all, unless other pairs of spins couple more strongly.", "The magnetic order is undecided, since the lowest states are too close to rank with confidence. One of them has opposed spins and no net moment, and the values are for another.", "This is the lowest state found from seven collinear starts. With the full k-points, and relaxed only where that promised a gain, the best other state, in which the share of Ni–Ni pairs that are opposed is all at 6.39 Å and none at 7.45 Å, lies within 0.1 meV per Ni of it. The gap depends on the order: in r²SCAN+U and on the same k-points, another state, with opposed spins and no net moment, has a gap that is 0.06 eV wider."]}}